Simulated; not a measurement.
{"formula": "Ti12Ga3Ge", "space_group": "Pmmm", "property": "Bader charges", "method": {"name": "r²SCAN, with Bader's analysis of the density", "program": "our DFT code", "known_error": "In our tests on over 100 crystals, our DFT code's and VASP's mean charges of an element differed by 0.01 e in the median, and by about 0.3 e at most, in perchlorates, where our DFT code's match a calculation with all the electrons."}, "notes": ["A Bader charge is not an oxidation state: in a salt it's usually smaller, and in an alloy it also counts how the atoms share the space.", "Our own script averages the atoms' charges, and gives any maximum of the density on a bond between two like atoms of a non-metal or metalloid to those atoms.", "Electrons between the atoms, as in an electride, count as an atom's unless the density has a maximum there.", "The remaining notes are on the crystal's structure and ground state.", "r²SCAN can give a metal moments that are too large, or that the real one lacks, and can choose the wrong order."], "caution": "The crystal's structure or ground state is in some doubt; see the notes after the results.", "structure": {"cell": {"a": 5.082, "b": 5.056, "c": 10.099}, "sites": [["Ti", "2m", 0, 0.2499, 0], ["Ti", "2n", 0, 0.2498, 0.5], ["Ti", "2s", 0.5, 0, 0.1231], ["Ti", "2s", 0.5, 0, 0.3738], ["Ti", "4x", 0.2514, 0.5, 0.2515], ["Ga", "1f", 0.5, 0.5, 0], ["Ga", "2q", 0, 0, 0.2507], ["Ge", "1h", 0.5, 0.5, 0.5]], "relaxed_in": "r²SCAN", "starting_structure": "a calculated one from the Alexandria database"}, "values": {"mean_charges_e": {"Ti": 0.6, "Ga": -1.77, "Ge": -1.9}, "mean_basin_volumes_Å3": {"Ti": 13.8, "Ga": 23.2, "Ge": 24.1}}, "ground_state": {"method": "r²SCAN", "program": "our DFT code", "energy_above_hull_meV_per_atom": 22, "magnetic_order": "ferrimagnetic", "kind_of_order_is_decided_in_this_method": false}, "notes_on_the_results": {"notes": ["The remaining notes are on the crystal's structure and ground state.", "The magnetic order is undecided, since the lowest states are too close to rank with confidence.", "In its magnetic order, a distortion shifts atoms by up to 0.01 Å, which is averaged out in the structure that is given."]}, "run_times": {"this_property": ["Our DFT code, r²SCAN single point with Bader charges (32 atoms, 192 k-points, spin-polarised): 3.6 min on 16 vCPUs (AMD EPYC)."]}}